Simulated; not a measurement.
{"formula": "Y6Cu5Au", "space_group": "Cmmm", "property": "Bader charges", "method": {"name": "r²SCAN, with Bader's analysis of the density", "program": "our DFT code", "known_error": "In our tests on over 100 crystals, our DFT code's and VASP's mean charges of an element differed by 0.01 e in the median, and by about 0.3 e at most, in perchlorates, where our DFT code's match a calculation with all the electrons."}, "notes": ["Sites are numbered by element in the order of the structure's list, and are given only where an element's atoms differ by 0.05 e or more.", "A Bader charge is not an oxidation state: in a salt it's usually smaller, and in an alloy it also counts how the atoms share the space.", "Our own script averages the atoms' charges, and gives any maximum of the density on a bond between two like atoms of a non-metal or metalloid to those atoms.", "Electrons between the atoms, as in an electride, count as an atom's unless the density has a maximum there.", "The values leave out spin–orbit coupling."], "structure": {"cell": {"a": 4.926, "b": 14.787, "c": 6.984}, "sites": [["Y", "4k", 0, 0, 0.2459], ["Y", "8n", 0, 0.3317, 0.2476], ["Cu", "2b", 0.5, 0, 0], ["Cu", "4i", 0, 0.1646, 0], ["Cu", "4j", 0, 0.1699, 0.5], ["Au", "2c", 0.5, 0, 0.5]], "relaxed_in": "r²SCAN", "starting_structure": "a calculated one from the Alexandria database"}, "values": {"mean_charges_e": {"Y": 1.55, "Cu": -1.46, "Au": -2.0}, "charges_of_unlike_sites_e": {"Cu1": -1.41, "Cu2": -1.55, "Cu3": -1.39}, "mean_basin_volumes_Å3": {"Y": 16.5, "Cu": 24.8, "Au": 31.3}}, "ground_state": {"method": "r²SCAN", "program": "our DFT code", "energy_above_hull_meV_per_atom": 23, "magnetic_order": "none"}, "run_times": {"this_property": ["Our DFT code, r²SCAN single point with Bader charges (12 atoms, 360 k-points): 20 s on 16 vCPUs (AMD EPYC)."]}}